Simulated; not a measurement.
{"formula": "GaGeSe3", "space_group": "P-31m", "property": "Bader charges", "method": {"name": "r²SCAN+rVV10, with Bader's analysis of the density", "program": "our DFT code", "known_error": "In our tests on over 100 crystals, our DFT code's and VASP's mean charges of an element differed by 0.01 e in the median, and by about 0.3 e at most, in perchlorates, where our DFT code's match a calculation with all the electrons."}, "notes": ["A Bader charge is not an oxidation state: in a salt it's usually smaller, and in an alloy it also counts how the atoms share the space.", "Our own script averages the atoms' charges, and gives any maximum of the density on a bond between two like atoms of a non-metal or metalloid to those atoms."], "caution": "The crystal's structure or ground state is in some doubt; see the notes after the results.", "values": {"mean_charges_e": {"Ga": 1.09, "Ge": 0.74, "Se": -0.61}, "mean_basin_volumes_Å3": {"Ga": 12.8, "Ge": 16.4, "Se": 29.9}}, "structure": {"cell": {"a": 6.398, "c": 6.702}, "sites": [["Ga", "2c", "1/3", "2/3", 0], ["Ge", "2e", 0, 0, 0.1751], ["Se", "6k", 0.3606, 0, 0.2487]], "relaxed_in": "r²SCAN+rVV10", "starting_structure": "a calculated one from the Alexandria database"}, "ground_state": {"method": "r²SCAN+rVV10", "program": "our DFT code", "energy_above_hull_meV_per_atom": 69, "magnetic_order": "none"}, "notes_on_the_results": {"notes": ["The remaining notes are on the crystal's structure and ground state.", "At its size, the gap in r²SCAN+rVV10 is typically 20 to 40% too narrow, by our tests, and can be under half the real one."]}, "run_times": {"this_property": ["Our DFT code, r²SCAN+rVV10 single point with Bader charges (10 atoms, 192 k-points): 28 s on 4 vCPUs (AMD EPYC)."]}}